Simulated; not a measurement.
{"property": "XPS core-level shifts at a defect", "host": "zinc-blende InP", "formula": "InP", "space_group": "F-43m", "defect": "a vacancy of In next to a vacancy of P", "symbol": "v_In–v_P(0)", "charge": 0, "series": ["Core-level shifts of the host's atoms around native defects in zinc-blende InP"], "method": "Every value is calculated by DFT, and not measured, in the plane-wave PAW program VASP 6.6.1. The cell has 216 sites, on a lattice from r²SCAN in our DFT code, with one mean-value k-point, a cutoff of 320 eV and the PAW files In and P_GW. The In that gets a hole has In_d instead, whose d shell is in the valence, both with the hole and without, but not in the relaxation or the table of atoms. The start is the lowest state of this charge in an earlier search of many sites, shapes and spins, in r²SCAN and HSE06. Its relaxation is in the meta-GGA r²SCAN, as a closed shell. That state's bonds, charges and core levels are used to choose at most three atoms, within 5.5 Å of the defect. On that structure, r²SCAN, the screened hybrid HSE06 and the GGA PBEsol give each one's binding energy as the difference of two total energies (ΔSCF), without and with a whole core hole. Its electron leaves the cell, the valence electrons relax, and the atoms and the other core electrons are held. The hole has no spin, and there is no spin–orbit coupling. Such an energy holds a constant of the PAW file, so only its shift is given, from a reference in the same supercell. Our own code aligns each cell with the perfect one by its far atoms' core levels, and takes out the potential of a charged defect's images, as Kumagai and Oba's point charges (Phys. Rev. B 89, 195205) in the crystal's calculated static permittivity. Bader charges are from critic2, with the smooth valence density summed in the whole density's basins, so they can differ from all-electron ones. The warm-ups start from neutral atoms' density, which in a charged cell draws a harmless warning from VASP's mixer (BRMIX).", "definitions": "A positive shift is to a higher binding energy. It's that between two peaks of one sample, with one Fermi level, in the limit of few defects. A defect that moves the Fermi level also moves all the peaks together, which isn't counted. A charged defect's own potential is counted, with no screening by free carriers or by a nearby defect of the other sign. The initial-state part is from the Kohn–Sham core level in the ground state, and the screening part is the rest, which is negative where the electrons screen the hole better than at the reference. The final state is the one that an SCF with a closed shell reached, and there are no satellites, widths or intensities. Few atoms lie beside a dilute defect, so a shift doesn't show that its peak could be seen. A small v is a vacancy.", "lab_check": "This method missed its lab check, whose mark was a mean miss of 25%. On 36 shifts of a host's atom with one or two known bonds changed, r²SCAN's mean miss was 0.63 eV, or 56% of the measured shifts' mean size (59% in HSE06 and 52% in PBEsol). Of the 34 that were measured at 0.3 eV or more, it gave 33 the right sign and 1 almost no shift, but it gave the smaller shift of Si–H in silicon the wrong sign. All are lines of O, C, Si, Ge or As, so no metal's line was checked, and none was measured at a lone defect in a bulk crystal. They are of the same bond at a surface, at an interface or in a film, where its strain, screening and charge differ. Our shift was too large in 13 of the 14 where our defect was charged (mostly O–H), and too small in 15 of the 22 where it was neutral. On 6 shifts between two forms of a guest, mostly in heavily doped or implanted samples, r²SCAN's mean miss was 2.55 eV (89%), with every sign right. Most of that miss is from two shifts in SiO₂ between forms of opposite charge, which it made about 2.5 times too large.", "known_error": "In our tests in r²SCAN, a cell about twice as large moved 35 shifts at 16 charged defects by a mean 0.02 eV (1.5% of their mean size) and at most 0.08, and 12 shifts at 6 neutral ones by a mean 0.04 eV (6%) and at most 0.15, at a deep defect in silicon. A cutoff of 600 eV with harder PAW files for the light elements moved 20 shifts by a mean 0.01 eV (0.7%). Like atoms' core levels in the perfect cells differ by up to 0.04 eV, and mostly by under 0.01, so a shift of under 0.1 eV means little. Searching 61 defects again, with three times the random moves, found a lower state at 7 of their 183 stable charges (4%).", "notes": ["With one k-point, atoms that should be alike beside a deep defect in silicon can differ in their places and shifts, and the most shifted of them is the one given. This host's narrow gap probably gives it the same error.", "In our tests on a few gas molecules, the frozen core of this PAW file for P made P 2p shifts about 8% larger than all-electron ΔSCF's in PySCF."], "lines": [{"line": "In 3d", "atom": "In5", "which": "the In whose bonds the defect changes most, or one of several such, which is on or near a site of its own, 3.1 Å from the nearest part of the defect", "neighbours_in_r²SCAN": "3 P at 2.49 to 2.52 Å", "Bader_charge_in_r²SCAN_e": 0.77, "against": "the line of In in the perfect crystal", "note": "With the hole the lowest empty level lies only 0.19 eV in PBEsol above the highest filled one, at this k-point. So some charge may have fallen towards that hole, or another final state may lie close by, and this shift is less sure.", "shift_eV": {"r²SCAN": 0.69, "HSE06": 0.77, "PBEsol": 0.62}, "agreement_between_methods": "The three methods agree on the sign. They span 0.15 eV, or 22% of their mean size.", "parts_in_r²SCAN_eV": {"initial_state": 0.71, "screening": -0.02}, "alignment_and_images_included_in_r²SCAN_eV": -0.08, "reference_sites_in_r²SCAN": [{"neighbours": "4 P at 2.56 Å", "Bader_charge_e": 0.82}]}, {"line": "P 2p", "atom": "P3", "which": "the P whose bonds the defect changes most, or one of several such, which is on or near a site of its own, 2.2 Å from the nearest part of the defect", "neighbours_in_r²SCAN": "3 In at 2.52 to 2.54 Å", "Bader_charge_in_r²SCAN_e": -0.67, "against": "the line of P in the perfect crystal", "shift_eV": {"r²SCAN": -0.63, "HSE06": -0.65, "PBEsol": -0.56}, "agreement_between_methods": "The three methods agree on the sign. They span 0.09 eV, or 15% of their mean size.", "parts_in_r²SCAN_eV": {"initial_state": -0.61, "screening": -0.02}, "alignment_and_images_included_in_r²SCAN_eV": -0.08, "reference_sites_in_r²SCAN": [{"neighbours": "4 In at 2.56 Å", "Bader_charge_e": -0.82}]}, {"line": "P 2p", "atom": "P16", "which": "of the P at and around the defect, the one with the largest positive initial-state shift, which is on or near a site of its own, 4.2 Å from the nearest part of the defect", "neighbours_in_r²SCAN": "4 In at 2.52 to 2.61 Å", "Bader_charge_in_r²SCAN_e": -0.82, "against": "the line of P in the perfect crystal", "shift_eV": {"r²SCAN": 0.32, "HSE06": 0.34, "PBEsol": 0.28}, "agreement_between_methods": "The three methods agree on the sign. They span 0.06 eV, or 19% of their mean size.", "parts_in_r²SCAN_eV": {"initial_state": 0.36, "screening": -0.04}, "alignment_and_images_included_in_r²SCAN_eV": -0.08, "reference_sites_in_r²SCAN": [{"neighbours": "4 In at 2.56 Å", "Bader_charge_e": -0.82}]}], "structure_in_r²SCAN": {"shape": "A 4-fold site of P is empty. A 4-fold site of In is empty. The two empty sites are 2.56 Å apart.", "largest_force_eV_per_Å": 0.02, "triplet_above_the_closed_shell_at_this_structure_and_k_point_eV": 1.19, "nearest_and_most_shifted_atoms": {"columns": "atom, x, y and z (Å from the defect's middle), Bader charge (e), and initial-state shift (eV; In 3d and P 2p) from its own site in the perfect crystal, or for one of the defect's own atoms from its reference. The initial-state shifts of In are rough here, with the d shell frozen, which has moved them by up to 0.6 eV, or more than their size", "rows": ["P1 -0.530 1.989 -1.989 -0.67 -0.60", "P2 1.988 -0.536 -1.997 -0.67 -0.61", "P3 1.988 1.997 0.536 -0.67 -0.61", "In4 -2.494 1.093 2.492 +0.76 +0.75", "In5 1.091 -2.494 2.494 +0.77 +0.77", "In6 -2.494 -2.492 -1.093 +0.76 +0.75", "In7 0.661 3.578 -3.577 +0.80 -0.30", "In8 3.580 0.658 -3.580 +0.80 -0.30", "In9 3.580 3.580 -0.658 +0.80 -0.30", "In10 -2.070 0.876 -3.643 +0.79 -0.23", "In11 -2.070 3.643 -0.876 +0.79 -0.23", "In12 3.642 -2.071 -0.880 +0.79 -0.22", "In13 3.642 0.880 2.071 +0.79 -0.22", "In14 0.877 -2.076 -3.647 +0.79 -0.23", "In15 0.877 3.648 2.076 +0.79 -0.23", "P16 -3.696 -0.760 3.697 -0.82 +0.36", "P17 -3.697 -3.697 0.760 -0.82 +0.36"]}, "primitive_cell_Å": ["2.9534 -2.9534 0.0000", "-2.9534 0.0000 -2.9533", "2.9534 2.9534 0.0000"], "supercell_matrix": [[-3, -6, -3], [-3, 0, 3], [-3, 0, -3]], "nearest_image_Å": 17.7}, "run_times": ["r²SCAN relaxation in VASP, with core levels and a triplet's single point (214 atoms): 1,232 s on 16 vCPUs (AMD EPYC).", "r²SCAN relaxation of the perfect cell in VASP, with core levels (216 atoms): 286 s on 16 vCPUs (Intel Xeon).", "r²SCAN single point in VASP, and its Bader charges in critic2, 2 runs (214 to 216 atoms): 446 to 563 s each on 16 vCPUs (AMD EPYC).", "r²SCAN single points without a core hole and with each, in VASP, from a semilocal warm-up, 4 runs (214 to 216 atoms): 763 to 2,350 s each on 16 vCPUs (AMD EPYC).", "HSE06 single point without a core hole, in VASP, from a semilocal warm-up, 4 runs (214 to 216 atoms): 2,080 to 2,700 s each on 16 vCPUs (AMD EPYC, Intel Xeon).", "HSE06 single point with a core hole, in VASP, from a semilocal warm-up, 5 runs (214 to 216 atoms): 1,463 to 2,738 s each on 16 vCPUs (AMD EPYC).", "PBEsol single points without a core hole and with each, in VASP, from a semilocal warm-up, 4 runs (214 to 216 atoms): 291 to 757 s each on 16 vCPUs (AMD EPYC).", "PBEsol single point without a core hole, in VASP, from a semilocal warm-up (216 atoms): 126 s on 16 vCPUs (Intel Xeon)."]}